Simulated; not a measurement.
{"formula": "Lu2Si2O7", "space_group": "P4_32_12", "property": "band gap under pressure", "method": {"name": "r²SCAN, from cells of slightly less and more volume with the shape and atoms relaxed, at 0 K", "program": "dft", "known_error": "In our tests of r²SCAN on nine mostly stiff crystals without moments, the gap's dE/d ln V was on average 1.0 eV from the measured one and its dE/dP 7 meV per GPa, though a soft crystal's error per GPa can be many times that."}, "notes": ["The remaining notes are on the crystal's structure and ground state.", "A real form can lie above another if it is made at high pressure or temperature. DFT can also misrank two forms, as r²SCAN puts rutile above anatase, and hcp Co above bcc.", "The gap in r²SCAN is typically 20 to 30% too narrow, by our tests."], "caution": "The crystal's structure or ground state is in some doubt; see the notes after the results.", "values": {"gap_slope_with_pressure_meV_per_GPa": 33.8, "gap_slope_with_log_volume_eV": -5.78, "least_direct_gap_slope_with_log_volume_eV": -5.88, "hydrostatic_bulk_modulus_GPa": 171}, "structure": {"cell": {"a": 6.556, "c": 11.953}, "sites": [["Lu", "8b", 0.1247, 0.3523, 0.3841], ["Si", "8b", 0.0987, 0.1528, 0.8721], ["O", "4a", 0.185, 0.185, 0], ["O", "8b", 0.0286, 0.0684, 0.6248], ["O", "8b", 0.0535, 0.6649, 0.3238], ["O", "8b", 0.1385, 0.3058, 0.2017]], "relaxed_in": "r²SCAN", "starting_structure": "a measured one from the Crystallography Open Database"}, "ground_state": {"method": "r²SCAN", "program": "dft", "energy_above_hull_meV_per_atom": 9, "band_gap_eV": 5.88, "magnetic_order": "none"}, "notes_on_the_results": {"notes": ["With 2% less and more volume (steps of 0.02 in ln V), and the shape and atoms relaxed, the pressure changes by +3.57 and −3.26 GPa, which is a bulk modulus of 171 GPa. Each 1% of volume changes a by 0.34% and c by 0.33%.", "The r²SCAN gap changes by +113 meV when squeezed and by −118 meV when stretched, so dE/d ln V is −5.78 eV and dE/dP is 33.8 meV per GPa.", "The least direct gap changes by +115 meV when squeezed and by −120 meV when stretched, so its dE/d ln V is −5.88 eV and its dE/dP is 34.4 meV per GPa.", "The remaining notes are on the crystal's structure and ground state.", "The crystal lies 9 meV per atom above another structure of this formula, a measured one (COD 8100597) in space group C2/m."]}, "run_times": {"this_property": ["r²SCAN relaxation in a fixed cell, 5 runs (44 atoms, 72 k-points): from 37 s (2 steps) to 85 s (5 steps) on 16 vCPUs (AMD EPYC), summing to 4.6 min.", "r²SCAN single point with band energies, 3 runs (44 atoms): from 25 s (16 k-points, bands at 23 k-points) to 35 s (18 k-points, bands at 48 k-points) on 16 vCPUs (AMD EPYC), summing to 94 s.", "Together these used 98 vCPU-minutes."]}}